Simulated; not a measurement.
{"formula": "HfRh5Zn4", "space_group": "P4/mmm", "property": "plasma frequency and Fermi velocity", "method": {"name": "r²SCAN", "program": "The DFT code and BoltzTraP2 26.3.1", "known_error": "In our tests on 28 metals, its plasma frequencies missed the measured ones by 13% in the median and were mostly too high, most of all in the magnets Fe and FeSn, at 1.7 and 2.6 times the measured."}, "notes": ["BoltzTraP2 interpolated the bands from 366 irreducible k-points. The sums over the Fermi surface are at 300 K, without spin–orbit coupling. The plasma frequency is Drude's, unscreened. All electrons are taken to have one mean free path λ, which isn't calculated. Correlations that make electrons heavier are left out."], "values": {"plasma_frequency_eV": 5.13, "rms_fermi_velocity_1e5_m_per_s": 6.34, "resistivity_times_mean_free_path_1e-16_ohm_m2": 12.2, "lowest_plasma_frequency_eV": 4.68, "highest_plasma_frequency_eV": 5.35, "resistivity_times_mean_free_path_along_best_axis_1e-16_ohm_m2": 11.2, "resistivity_times_mean_free_path_along_worst_axis_1e-16_ohm_m2": 14.8}, "structure": {"cell": {"a": 3.094, "c": 14.732}, "sites": [["Hf", "1a", 0, 0, 0], ["Rh", "1d", 0.5, 0.5, 0.5], ["Rh", "2h", 0.5, 0.5, 0.108], ["Rh", "2h", 0.5, 0.5, 0.304], ["Zn", "2g", 0, 0, 0.2116], ["Zn", "2g", 0, 0, 0.4032]], "relaxed_in": "r²SCAN", "starting_structure": "a calculated one from the Alexandria database"}, "ground_state": {"method": "r²SCAN", "program": "dft", "energy_above_hull_meV_per_atom": 63, "magnetic_order": "none"}, "notes_on_the_results": {"notes": ["The plasma frequency is 5.35 eV in the ab plane and 4.68 along c, with a root mean square of 5.13. On their own k-mesh, these sums have 0.35 states per eV and atom at the Fermi level.", "The resistivity times λ is 11.2 × 10⁻¹⁶ Ω m² in the ab plane and 14.8 along c, with a harmonic mean of 12.2."]}, "run_times": {"this_property": ["r²SCAN single point with band energies (10 atoms, 324 k-points, bands at 63 k-points): 39 s on 4 vCPUs (Intel Xeon).", "r²SCAN single point with band energies, 4 runs (10 atoms, 324 k-points): from 8 s (bands at 144 k-points) to 16 s (bands at 320 k-points) on 16 vCPUs, summing to 46 s.", "BoltzTraP2, band interpolation and Boltzmann transport, 3 runs (10 atoms): from 6 s (12 bands, 63 irreducible k-points) to 7 s (13 bands, 366 irreducible k-points) on 4 vCPUs (AMD EPYC), summing to 20 s.", "Together these used 16 vCPU-minutes."]}}